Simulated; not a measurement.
{"formula": "Na2BiIO6", "space_group": "P2_1/c", "property": "orbital make-up of the electronic states", "method": {"name": "r²SCAN, with Löwdin's projections of the states", "program": "our DFT code", "known_error": "In our tests on 61 crystals, our DFT code and VASP agreed within 0.05 eV on a centre and 1 point on a share nine times in ten, but another choice of orbitals often changes a share by 10 to 60% of itself, and typically moves a centre by 0.1 eV, or by 0.3 for an early metal's d and 0.7 for a metal's p."}, "notes": ["Our DFT code projects the states on free atoms' orbitals, made orthogonal by Löwdin's method, and our own script averages over energy, so counts and shares are approximate.", "A shell's centre is the mean energy of the middle 80% of its filled states, over all its element's atoms, and its marks are the means around their 10% and 90% points. Its count includes its share of the bonds, so a formally empty shell has one too.", "What a shell has below the lowest energy that is counted, as in the 2s bands of N, O and F, is left out, so its count can be short.", "Energies are from the valence-band top, and states are counted down to −12 eV, or −17 for Bi 6s. A shell may have gaps between its marks, so its centre is a mean and needn't be a level. Weight in a distant band can pull a mark far out, and the centre too.", "The shares of the highest filled and the lowest empty state are means over any states that are degenerate with them. Those within 0.3 eV can differ, since a flatter band nearby can outweigh that state.", "The rest of the states lies in shells that aren't named, such as most elements' outer s, or in no orbital, as between the atoms. Most metals' empty p shells aren't projected on, so their neighbours' counts and shares take in part of that weight.", "These states are calculated without spin–orbit coupling, which would split Bi 6p and I 5p.", "The remaining notes are on the crystal's structure and ground state.", "With spin–orbit coupling a gap in r²SCAN is usually too narrow, so it needn't be nearer the real one than the gap without."], "structure": {"cell": {"a": 5.617, "b": 5.78, "c": 9.814, "beta": 124.91}, "sites": [["Na", "4e", 0.2575, 0.0465, 0.7461], ["Bi", "2a", 0, 0, 0], ["I", "2d", 0.5, 0, 0.5], ["O", "4e", 0.1725, 0.0479, 0.2798], ["O", "4e", 0.2734, 0.6745, 0.0487], ["O", "4e", 0.4014, 0.2291, 0.0653]], "relaxed_in": "r²SCAN", "starting_structure": "a calculated one from the Alexandria database"}, "values": {"filled_shells": {"Bi 6s": {"electrons_per_atom": 1.8, "centre_eV": -7.92, "lower_mark_eV": -11.3, "upper_mark_eV": -0.5}, "Bi 6p": {"electrons_per_atom": 1.2, "centre_eV": -4.48, "lower_mark_eV": -7.9, "upper_mark_eV": -2.1}, "I 5p": {"electrons_per_atom": 1.4, "centre_eV": -6.37, "lower_mark_eV": -7.8, "upper_mark_eV": -4.5}, "O 2p": {"electrons_per_atom": 5.0, "centre_eV": -2.56, "lower_mark_eV": -6.2, "upper_mark_eV": -0.8}}, "shares_within_0.3_eV_of_the_valence_band_top_percent": {"O 2p": 83, "Bi 6s": 12, "I 5p": 1, "the rest": 3}, "shares_within_0.3_eV_of_the_conduction_band_bottom_percent": {"O 2p": 43, "Bi 6p": 25, "the rest": 31}, "shares_of_the_highest_filled_state_percent": {"O 2p": 81, "Bi 6s": 16, "the rest": 3}, "shares_of_the_lowest_empty_state_percent": {"O 2p": 42, "Bi 6p": 27, "the rest": 31}}, "ground_state": {"method": "r²SCAN", "program": "our DFT code", "energy_above_hull_meV_per_atom": 0, "magnetic_order": "none"}, "notes_on_the_results": {"notes": ["The remaining notes are on the crystal's structure and ground state.", "Without spin–orbit coupling, a wide gap in r²SCAN of an oxide of Bi is typically within about 10% of the measured edge of absorption."]}, "run_times": {"this_property": ["Our DFT code, r²SCAN single point with density of states (20 atoms, 75 k-points, 700-point k-mesh for the density of states): 58 s on 16 vCPUs (Intel Xeon)."]}}